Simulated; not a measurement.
{"molecule": "Ni(CO)3(py)", "what": "The cross section and rate for the ionisation of tricarbonyl(pyridine)nickel by electrons, with its polarisability, in the gas", "formula": "C8H5NNiO3", "ligands": {"CO": "carbonyl", "py": "pyridine"}, "about": "Each species is calculated as one molecule in vacuum, in its lowest form found. Molecules are chosen to fill series, and some have never been made.", "series": ["The ions of M(CO)3(py), in the gas", "The ions of Ni(CO)3L (L neutral), in the gas"], "method": {"structure": "The lowest form found of the neutral, a singlet, from starts that the learned potential OrbMol-v2 proposed. It was relaxed in ωB97X-D3(BJ), in PySCF.", "cross_section": "The binary-encounter-Bethe (BEB) model of Kim and Rudd (Phys. Rev. A 50, 3954), a formula with no fitted constant, on the binding and kinetic energies of Hartree–Fock orbitals from PySCF 2.15.1. Those are in def2-TZVP. The level with the largest share (80%) of the orbital that ωB97X-D3(BJ)'s ion lacks is moved to ωB97M-V's vertical ionisation energy, as is any that lies above that, and the others keep Hartree–Fock's energies, which are often too deep. The rates depend strongly on those levels, so they're rougher than the peak. It's the total over all the ions that a collision gives, but leaves out excitation followed by autoionisation. Orbitals of like energies are listed together. Atoms beyond Ne have that basis uncontracted, and SBKJC core potentials, after Huo and Kim (Chem. Phys. Lett. 319, 576). Ionisation from those cores is left out.", "on_G₀W₀'s_levels": "The same sum, on ωB97X-D3(BJ)'s orbitals in that basis, with their binding energies from PySCF's G₀W₀ (density-fitted, by analytic continuation), and with no level moved. Each estimates a band of the photoelectron spectrum, without spin–orbit coupling, though beyond about 20 eV a real band often breaks up into satellites. Levels that DFT puts deeper than 40 eV only keep DFT's energies, and are marked so. A level's make-up is Löwdin's, in the free atoms' orbitals.", "dipole_and_polarisability": "ωB97M-V without its VV10 term, in PySCF, with all electrons in x2c-TZVPPall and diffuse functions. The polarisability is the electronic part alone, from the dipole in small static fields."}, "checks_against_measurements": ["On 1 measured peak cross section of a transition metal's compound, BEB on Hartree–Fock's levels is off by 0.30 Å² (2.0%), but that is too few to judge. BEB on G₀W₀'s levels is off by 9.7%.", "The rates, and the cross sections away from the peak, aren't checked.", "On 23 measured first photoelectron bands of transition metals' compounds (mostly closed shells), G₀W₀ is off by a mean of 0.25 eV (2.6%) and at most 0.7 eV, which passes the limit of 5% that was set beforehand. Their deeper levels aren't checked.", "On 16 measured polarisabilities (of hydrides, halides, three metallocenes and OsO4), ωB97M-V is off by a mean of 0.31 Å³ (3.6%), which passes the limit of 6% that was set beforehand, as do its trends. It had no case like this one, so this counts as unchecked."], "doubts": ["Some of these results are doubtful; see the notes after them."], "vertical_ionisation_energy_eV": {"ωB97M-V": 7.05, "PBE0-D3(BJ)": 7.19, "r²SCAN-D4": 7.7, "B2GP-PLYP-D3(BJ)": 9.19}, "Hartree–Fock_orbitals_[binding_eV,kinetic_eV,electrons]": [[9.3, 164.7, 6, "moved to the ionisation energy"], [10.1, 29.2, 2], [10.9, 121.9, 2], [11.4, 206.9, 2], [11.8, 118.7, 2], [13.3, 64.8, 2], [14.8, 38.7, 2], [15.6, 31.7, 2], [16.5, 67.6, 4], [16.6, 55.3, 8], [16.9, 53.6, 6], [17.0, 36.4, 2], [17.9, 47.7, 2], [18.3, 34.9, 2], [18.8, 42.6, 2], [20.3, 28.8, 2], [21.4, 69.0, 6], [24.0, 42.2, 4], [28.8, 43.8, 2], [30.3, 44.5, 2], [35.2, 49.2, 2], [40.4, 77.6, 6], [84.5, 125.7, 6], [130.4, 66.3, 2], [307.8, 436.0, 16], [424.7, 601.9, 2], [561.4, 794.4, 6]], "BEB_cross_section_Å²": {"8 eV": 0.228, "10 eV": 0.728, "12 eV": 1.5, "15 eV": 2.85, "20 eV": 6.15, "30 eV": 12.9, "50 eV": 19.7, "70 eV": 22.1, "100 eV": 22.8, "200 eV": 19.9, "500 eV": 12.7, "1000 eV": 8.03}, "its_peak": {"eV": 95, "Å²": 22.8}, "BEB_rate_coefficient_for_Maxwellian_electrons_m³_per_s": {"kT = 2 eV": {"value": 9.2e-16, "with_the_methods'_highest_and_lowest_ionisation_energies": [3.7e-16, 9.2e-16]}, "kT = 3 eV": {"value": 5e-15, "with_the_methods'_highest_and_lowest_ionisation_energies": [2.9e-15, 5e-15]}, "kT = 5 eV": {"value": 2.6e-14, "with_the_methods'_highest_and_lowest_ionisation_energies": [2e-14, 2.6e-14]}, "kT = 10 eV": {"value": 1.3e-13, "with_the_methods'_highest_and_lowest_ionisation_energies": [1.2e-13, 1.3e-13]}}, "on_G₀W₀'s_levels": {"G₀W₀_levels_[binding_eV,kinetic_eV,electrons,make-up]": [[7.3, 170.5, 6, "64% Ni 3d"], [8.2, 200.4, 4, "84% Ni 3d"], [10.3, 31.4, 2, "97% C 2p"], [11.2, 42.5, 2, "65% C 2p, 27% N 2p"], [11.6, 67.9, 2, "38% N 2p, 28% C 2p"], [13.7, 39.6, 2, "61% C 2p, 29% H 1s"], [14.0, 76.8, 4, "30% C 2s, 26% C 2p"], [14.6, 40.0, 2, "51% C 2p, 22% O 2p"], [14.7, 47.1, 2, "48% C 2p"], [15.2, 50.2, 4, "55% O 2p, 35% C 2p"], [15.3, 54.7, 8, "64% O 2p, 31% C 2p"], [15.6, 37.2, 2, "63% C 2p, 20% H 1s"], [15.7, 50.7, 2, "33% O 2p, 27% C 2p"], [16.8, 35.8, 2, "42% C 2p, 38% H 1s"], [16.8, 42.9, 2, "75% C 2p"], [18.3, 71.9, 4, "55% O 2p, 20% O 2s"], [18.4, 38.9, 2, "42% C 2p"], [18.6, 50.9, 2, "25% O 2p, 22% C 2s"], [21.2, 43.0, 4, "42% C 2p, 29% C 2s"], [24.8, 44.8, 2, "59% C 2s"], [25.9, 45.6, 2, "54% C 2s, 26% C 2p"], [29.8, 49.9, 2, "37% N 2s, 34% C 2s"], [34.2, 78.7, 6, "58% O 2s"], [73.0, 125.6, 6, "99% Ni 3p", "DFT's"], [113.9, 66.1, 2, "97% Ni 3s", "DFT's"], [281.5, 435.4, 16, "99% C 1s", "DFT's"], [393.6, 601.4, 2, "100% N 1s", "DFT's"], [524.7, 793.7, 6, "100% O 1s", "DFT's"]], "BEB_cross_section_Å²": {"8 eV": 0.149, "10 eV": 0.776, "12 eV": 1.7, "15 eV": 3.45, "20 eV": 8.26, "30 eV": 16.2, "50 eV": 23.7, "70 eV": 26.1, "100 eV": 26.5, "200 eV": 22.7, "500 eV": 14.4, "1000 eV": 9.02}, "its_peak": {"eV": 90, "Å²": 26.5}, "BEB_rate_coefficient_for_Maxwellian_electrons_m³_per_s": {"kT = 2 eV": 9.9e-16, "kT = 3 eV": 6e-15, "kT = 5 eV": 3.3e-14, "kT = 10 eV": 1.7e-13}, "agreement": "Its first level, at 7.26 eV, is 3% above ωB97M-V's vertical ionisation energy without its spin–orbit shift. Its peak is 16% above that on Hartree–Fock's levels, and its rate at kT = 3 eV is 19% above theirs."}, "in_ωB97M-V": {"dipole_moment_D": 5.94, "mean_polarisability_Å³": 20.6}, "atoms_in_ωB97X-D3(BJ)_Å": "Ni 0.000 0.000 0.000; C 0.675 -0.970 -1.373; O 1.116 -1.536 -2.262; C -1.323 1.101 -0.547; O -2.121 1.826 -0.927; C 1.282 0.888 0.922; O 2.099 1.475 1.464; C -0.027 -2.344 1.846; C -0.488 -3.295 2.752; C -1.821 -3.244 3.158; C -2.636 -2.241 2.636; C -2.087 -1.333 1.735; N -0.808 -1.379 1.345; H 1.010 -2.346 1.501; H 0.194 -4.061 3.129; H -2.217 -3.974 3.868; H -3.687 -2.157 2.920; H -2.693 -0.533 1.304", "notes_on_the_results": {"doubts": ["The double hybrid lies 1.49 eV outside the other functionals' range for the vertical ionisation energy. Either side may be wrong, as where one determinant describes a species badly."]}, "run_times": ["ωB97X-D3(BJ) relaxations of a neutral species, with its vibrations, and its single points in four functionals and with spin–orbit coupling, and its ions at that structure, its Hartree–Fock orbitals and its dipole in small fields, in PySCF (18 atoms): 1,514 s on 16 vCPUs (AMD EPYC).", "ωB97X-D3(BJ) single points of a neutral and its cation, with the neutral's Hartree–Fock orbitals and G0W0 levels, in PySCF (18 atoms): 406 s on 16 vCPUs (AMD EPYC)."]}